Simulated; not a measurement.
{"series": "Permittivity and gap: perovskite ATiO₃ with 2 Ca for A and 2 Zr for Ti in 8 formula units, with its cations in a quasi-random order, stress-free", "what_changes": "A", "about": "These values are gathered from the members' own records, and the series may have further members that aren't given here. A pair of members is compared in the methods that have both. The methods disagree on it if two put it in opposite orders, each by more than any stated margin, and it's otherwise too close to tell if one is within that margin. Signs are counted likewise. A percentage is null where the mean size is within the margin. Agreement between methods doesn't show that they're right.", "quantities": [{"quantity": "1000 over the mean static permittivity", "methods_and_checks": [{"for": ["Ba"], "about": "DFT in VASP at 0 K, in small ordered cells, from structures that the learned potential PET-MAD proposed. Each functional has its own relaxations. A ferroelectric cell's permittivity is that of one frozen domain. So a dopant or strain that makes it more polar can lower it here, and yet raise it at room temperature, by bringing the Curie point nearer. No such permittivity has a check against measurements. Of the checks against measurements that bear on such cells, r²SCAN+rVV10 passed 2 and missed 3, as the members' records say. It missed the check of changes with doping and alloying. A doped cell is one arrangement in one shape of cell, either of which can decide the sign of a change."}, {"for": ["Sr"], "about": "DFT in VASP at 0 K, in small ordered cells, from structures that the learned potential PET-MAD proposed. Each functional has its own relaxations. A ferroelectric cell's permittivity is that of one frozen domain. So a dopant or strain that makes it more polar can lower it here, and yet raise it at room temperature, by bringing the Curie point nearer. No such permittivity has a check against measurements. Of the checks against measurements that bear on such cells, r²SCAN+rVV10 passed 2 and missed 3, as the members' records say. It missed the check of changes with doping and alloying. A doped cell is one arrangement in one shape of cell, either of which can decide the sign of a change. Undoped SrTiO₃ is slightly ferroelectric here in r²SCAN+rVV10 and PBEsol, but not in the LDA, so a change that undoes this can raise its permittivity. The real crystal isn't polar even when cold, because of its ions' quantum motion, which is left out here."}], "members": [{"member": "Ba", "note": "As the cell repeats, its added Ca and Zr atoms form endless rows of sites under 4 Å apart. By formal charges, its ions' shifts give a polarisation in µC/cm² of 30.7 in r²SCAN+rVV10, 33.1 in PBEsol and 29.4 in the LDA. Its own record lists a doubt.", "r²SCAN+rVV10": 20.9, "PBEsol": 19.2, "LDA": 8.1}, {"member": "Sr", "note": "As the cell repeats, its added Ca and Zr atoms form endless rows of sites under 4 Å apart. Its own record lists a doubt."}]}, {"quantity": "the permittivity between fields of ±1 MV/cm along the most polarisable axis", "methods_and_checks": ["DFT in VASP at 0 K, in small ordered cells, from structures that the learned potential PET-MAD proposed. Each functional has its own relaxations. Of the checks against measurements that bear on such cells, r²SCAN+rVV10 passed none and missed 1, as the members' records say. A doped cell is one arrangement in one shape of cell, either of which can decide the sign of a change."], "members": [{"member": "Ba", "note": "As the cell repeats, its added Ca and Zr atoms form endless rows of sites under 4 Å apart. The field switches it in the LDA. Its own record lists a doubt.", "r²SCAN+rVV10": 148.0, "PBEsol": 143.0}, {"member": "Sr", "note": "As the cell repeats, its added Ca and Zr atoms form endless rows of sites under 4 Å apart. Its own record lists a doubt."}]}, {"quantity": "the gap, in eV", "methods_and_checks": ["DFT in VASP at 0 K, in small ordered cells, from structures that the learned potential PET-MAD proposed. Each functional has its own relaxations, but for the hybrids and any G₀W₀, which are on the r²SCAN+rVV10 structures. Of the checks against measurements that bear on such cells, HSE06 passed 1 and missed none, as the members' records say. A doped cell is one arrangement in one shape of cell, either of which can decide the sign of a change."], "members": [{"member": "Ba", "note": "As the cell repeats, its added Ca and Zr atoms form endless rows of sites under 4 Å apart. Its own record lists a doubt.", "r²SCAN+rVV10": 2.83, "PBEsol": 2.39, "LDA": 2.27, "HSE06": 3.96, "dielectric-dependent hybrid": 4.1}, {"member": "Sr", "note": "As the cell repeats, its added Ca and Zr atoms form endless rows of sites under 4 Å apart. Its own record lists a doubt.", "r²SCAN+rVV10": 2.84, "PBEsol": 2.48, "LDA": 2.41, "HSE06": 3.99, "dielectric-dependent hybrid": 4.1}], "agreement": {"margin": 0.02, "all methods": {"on_each_member's_sign": {"agree": 2, "disagree": 0}, "on_each_pair's_order": {"agree": 0, "disagree": 0, "too_close_to_tell": 1}}, "PBEsol against r²SCAN+rVV10": {"on_each_member's_sign": {"agree": 2, "disagree": 0}, "on_each_pair's_order": {"agree": 0, "disagree": 0, "too_close_to_tell": 1}, "mean_difference": -0.4, "mean_absolute_difference_as_percent_of_the_mean_size": 14.1, "mean_absolute_difference_in_changes_between_members_as_percent_of_their_mean_size": null}, "LDA against r²SCAN+rVV10": {"on_each_member's_sign": {"agree": 2, "disagree": 0}, "on_each_pair's_order": {"agree": 0, "disagree": 0, "too_close_to_tell": 1}, "mean_difference": -0.495, "mean_absolute_difference_as_percent_of_the_mean_size": 17.5, "mean_absolute_difference_in_changes_between_members_as_percent_of_their_mean_size": null}, "HSE06 against r²SCAN+rVV10": {"on_each_member's_sign": {"agree": 2, "disagree": 0}, "on_each_pair's_order": {"agree": 0, "disagree": 0, "too_close_to_tell": 1}, "mean_difference": 1.14, "mean_absolute_difference_as_percent_of_the_mean_size": 40.2, "mean_absolute_difference_in_changes_between_members_as_percent_of_their_mean_size": null}, "dielectric-dependent hybrid against r²SCAN+rVV10": {"on_each_member's_sign": {"agree": 2, "disagree": 0}, "on_each_pair's_order": {"agree": 0, "disagree": 0, "too_close_to_tell": 1}, "mean_difference": 1.26, "mean_absolute_difference_as_percent_of_the_mean_size": 44.6, "mean_absolute_difference_in_changes_between_members_as_percent_of_their_mean_size": null}}}]}